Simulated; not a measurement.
{"formula": "SrHfN2", "space_group": "R-3m", "property": "refractive index and optical absorption", "method": {"name": "r²SCAN by independent particles, moved to HSE06's gap, without excitons, local fields, phonons or spin–orbit coupling", "program": "dft", "known_error": "In our tests on 54 crystals with direct gaps over 1.2 eV, it missed the refractive index measured below the gap by 3% on average, while Abbe numbers were about a quarter too high, and absorption near the edge was often only half the measured."}, "notes": ["The onsets share the error of HSE06's gap. In our tests on 150 semiconductors to which it gave 1 to 4 eV, HSE06 missed the measured gap by 0.3 eV on average, and was up to about 1 eV too narrow in ionic ones.", "Coordinates of k are in the reciprocal axes of the conventional cell.", "The remaining notes are on the crystal's structure and ground state.", "A real form can lie above another if it is made at high pressure or temperature. DFT can also misrank two forms, as r²SCAN puts rutile above anatase, and hcp Co above bcc."], "caution": "Some of these results are doubtful; see the notes after them.", "structure": {"cell": {"a": 3.341, "c": 17.712}, "sites": [["Sr", "3a", 0, 0, 0], ["Hf", "3b", 0, 0, 0.5], ["N", "6c", 0, 0, 0.2328]], "relaxed_in": "r²SCAN", "starting_structure": "a calculated one from the Materials Project"}, "values": {"refractive_index_at_long_wavelengths": 2.77, "electronic_permittivity": 7.69, "refractive_index_at_589_nm": 3.36, "refractive_index_at_589_nm_by_polarisation": {"across c": 3.4, "along c": 3.29}, "birefringence_at_long_wavelengths": 0.067, "birefringence_at_589_nm": 0.106, "abbe_number": null, "onset_of_direct_absorption_at_1_per_μm_eV": 1.85, "onset_above_band_gap_eV": 0.67, "onset_of_direct_absorption_at_10_per_μm_eV": 2.06, "direct_absorption_at_589_nm_per_μm": 12, "efficiency_of_an_ideal_solar_cell_0.5_μm_thick_by_direct_absorption_percent": 14.4}, "ground_state": {"method": "r²SCAN", "program": "dft", "energy_above_hull_meV_per_atom": 17, "magnetic_order": "none"}, "notes_on_the_results": {"notes": ["Every transition is moved up by 0.62 eV, which makes the least direct gap 1.85 eV, as in HSE06. The band gap in HSE06 is 1.19 eV, and without phonons nothing is absorbed between the two.", "The transition across r²SCAN's least direct gap, at the zone-boundary point k = (0, 0.5, 1), is allowed: its Kane energy 2|p|²/m is 1.5 eV, as a mean over polarisations (0.64 across c and 3.3 along c). Another strong transition lies only 0.13 eV higher, and isn't counted.", "The polarisations' onsets lie close together: their spread, from where one reaches 1 per μm to where all do, is 0.03 eV.", "Up to 9 eV, the mean ε₂, smoothed, has a peak of 5.7 at 4.3 eV.", "Light of 589 nm lies above the direct gap, so the index there is the real part of a complex one, which we haven't tested and which can change fast with the wavelength. The mean index doesn't rise from 656 nm to 486, where it is 3.39 and 3.02, so it has no Abbe number.", "Sunlight (AM1.5G) offers 40.6 mA/cm² above the band gap of 1.19 eV, of which a film 500 nm thick on a mirror, with no reflection at its front, absorbs 18.0. With only the radiative loss of a perfect absorber with that gap, a film's efficiency would be 14.4%. That counts only direct absorption. With so indirect a gap a real film also absorbs with a phonon's help, as silicon does, and could be far more efficient.", "Spin–orbit coupling, which is left out, narrows the least direct gap by 0.07 eV, and may move the onsets by as much.", "The remaining notes are on the crystal's structure and ground state.", "The crystal lies 17 meV per atom above another structure of this formula, one from the Materials Project in space group P4/nmm.", "At its size, the gap in r²SCAN is typically 20 to 40% too narrow, by our tests, and can be under half the real one."]}, "run_times": {"this_property": ["HSE06 single point (4 atoms, 256 k-points): 11 s on 16 vCPUs (AMD EPYC).", "r²SCAN single point with independent-particle optics, 2 runs (4 atoms, 578 k-points): 5 s (1 k-point for the optics, 17 empty bands) and 7.0 min (23 empty bands) on 4 vCPUs (AMD EPYC).", "Together these used 31 vCPU-minutes."]}}